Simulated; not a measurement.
{"material": "amorphous Zr₃₈La₂₉Hf₁₉Nb₁₄ oxide", "family": "optical oxide films and glasses", "design": {"base": "Zr", "second": "Nb", "second_percent": 14, "third": "Hf", "third_percent": 19, "fourth": "La", "fourth_percent": 29}, "nominal_atomic_percent": {"Hf": 6.5, "La": 9.91, "Nb": 4.79, "O": 65.81, "Zr": 12.99}, "method": "One cell of this glass, which learned potentials quenched from the melt and DFT then relaxed. One cell's values scatter about the glass's. Springs kept the hot anions from pairing. So fast a quench leaves more disorder than a real glass has, and the composition may really crystallise or unmix. VASP then calculated the cells in r²SCAN+rVV10 at one k-point, without spin. A cell counts as relaxed if no force is over 0.15 eV/Å. A learned potential proposes how the ions follow a strain or a field, and directions in which it slides are pinned. That can leave one cell's modulus a fifth too high. The moduli are Voigt's averages, an upper bound. Neighbours are counted within 1.32 times the cation's usual distance to its three nearest anions, and their means are over the cations. The mean bond length averages each kind of bond's median. The formation energy is from the elements' crystals and molecules, whose runs had their own cutoff and k-meshes, with no correction. The electrons' responses are plain r²SCAN's. The spectrum is of independent electrons on a finer mesh, with the empty bands raised by HSE06's shift. Tauc's line is fitted where α is 30,000 to 200,000 per cm, and no gap is given where it ends well below the cells' lowest transitions. The index is at 633 nm, from ε∞ in a finite field, with that spectrum's dispersion.", "check_against_measurements": {"summary": "Against measurements on dense films and bulk glasses of oxides and oxynitrides, this method's mean error, and its root-mean-square error in a change, were: density 1% low and 5% (45 cases); Young's modulus 18% low and 21% (29 cases); index 1% high and 3% (34 cases); dielectric constant κ 3% low and 37% (76 cases); Tauc gap 13% low and 23% (31 cases, and 1 with no value). Over amorphous materials of all sorts, they were 1% high and 2% for 50 bond lengths, and 1% high and 13% for 53 coordination numbers. No formation energy or thermal conductivity was compared.", "properties": {"density": {"bar": "met", "least_change_taken_as_resolved": "12%"}, "Young's modulus": {"bar": "missed, with an error in a change of 21% (23% among films), against a bar of 11% and 64% for predicting no change", "least_change_taken_as_resolved": "26%"}, "refractive index": {"bar": "missed, with an error in a change of 4.1% among films, against a bar of 3.5% and 19% for predicting no change", "least_change_taken_as_resolved": "7%"}, "dielectric constant κ": {"bar": "missed, with an error in a change of 37% (45% among films), against a bar of 15% and 90% for predicting no change", "least_change_taken_as_resolved": "57%"}, "Tauc gap": {"bar": "missed, with an error in a change of 23%, against a bar of 9% and 39% for predicting no change", "least_change_taken_as_resolved": "26%"}, "mean bond length": {"bar": "missed, with an error in a change of 2.7% among films, against a bar of 2% and 22% for predicting no change", "least_change_taken_as_resolved": "4%"}, "mean coordination number": {"bar": "missed, with an error in a change of 13% (15% among films), against a bar of 10% and 69% for predicting no change", "least_change_taken_as_resolved": "17%"}}}, "known_limit": "In the comparison with measurements, five of nine films with much La or Zr had a calculated κ of 1.6 to 1.8 times the measured one, though two of LaLuO₃ had a third too little. So a rise in κ that comes from adding either may not be real.", "atoms_in_the_cell": {"Hf": 7, "La": 9, "Nb": 5, "O": 66, "Zr": 13}, "density_g_per_cm3": 6.397, "youngs_modulus_gpa": 131.351, "mean_coordination": 6.618, "mean_bond_length_angstrom": 2.223, "formation_energy_ev_per_atom": -3.607, "bulk_modulus_gpa": 116.68, "shear_modulus_gpa": 50.043, "failures": [], "structure_from_the_learned_potential": {"cubic_cell_side_angstrom": 11.081, "positions_angstrom": {"Hf": [[8.762, 0.457, 0.842], [5.609, 4.665, 7.084], [8.51, 7.183, 2.186], [2.182, 2.254, 4.554], [1.686, 9.726, 9.459], [5.642, 2.62, 4.566], [3.804, 10.689, 3.468]], "La": [[1.333, 1.865, 0.874], [6.918, 2.521, 9.491], [4.918, 7.348, 4.45], [5.851, 10.776, 6.895], [8.787, 2.107, 5.73], [10.909, 4.652, 3.305], [5.179, 10.87, 0.035], [10.39, 7.325, 8.177], [2.319, 4.889, 6.779]], "Nb": [[2.259, 8.634, 6.024], [9.382, 0.32, 8.793], [6.989, 10.672, 3.296], [8.217, 6.078, 5.181], [3.374, 1.884, 9.006]], "O": [[10.378, 7.273, 1.413], [11.041, 2.412, 2.908], [3.576, 1.495, 10.799], [6.853, 0.807, 4.978], [0.417, 8.05, 5.946], [11.01, 9.417, 3.222], [2.723, 0.179, 8.373], [5.632, 9.69, 4.315], [0.458, 8.225, 10.121], [4.138, 9.618, 1.728], [3.693, 4.043, 0.313], [5.177, 1.022, 8.735], [10.196, 5.83, 10.092], [9.871, 1.375, 10.338], [9.188, 4.588, 5.576], [7.561, 3.133, 3.848], [5.296, 3.759, 2.86], [8.776, 3.798, 9.517], [1.922, 0.435, 3.321], [4.273, 6.066, 8.068], [7.18, 6.202, 3.518], [6.594, 3.021, 6.493], [1.53, 4.161, 4.755], [6.023, 9.313, 8.998], [9.729, 10.67, 5.254], [7.5, 2.151, 0.827], [9.676, 6.713, 3.929], [8.8, 7.568, 6.191], [2.737, 2.805, 2.682], [1.748, 7.982, 1.286], [1.478, 10.559, 0.131], [2.47, 2.377, 6.712], [0.369, 1.574, 5.302], [1.773, 10.453, 6.11], [4.295, 3.575, 8.593], [7.09, 10.298, 1.361], [7.616, 7.411, 0.424], [9.366, 9.605, 0.202], [2.955, 6.81, 5.608], [3.579, 9.196, 10.16], [8.666, 0.57, 3.003], [4.446, 4.077, 5.486], [2.274, 8.272, 8.004], [9.017, 9.521, 8.496], [8.181, 7.147, 9.018], [3.109, 9.004, 4.305], [8.146, 8.882, 3.429], [1.559, 5.376, 2.019], [10.299, 1.916, 7.767], [10.697, 0.256, 1.535], [0.34, 5.006, 7.949], [6.463, 6.136, 6.055], [1.489, 2.377, 9.176], [6.545, 4.904, 8.87], [7.949, 0.936, 7.675], [0.538, 4.013, 0.028], [5.139, 7.142, 10.434], [8.656, 5.122, 1.507], [4.068, 1.247, 4.81], [6.35, 4.606, 0.188], [2.713, 6.335, 10.554], [5.481, 0.674, 2.676], [7.701, 0.09, 10.085], [0.143, 10.677, 8.479], [4.457, 8.877, 6.732], [4.269, 6.539, 2.279]], "Zr": [[1.042, 1.012, 7.196], [10.838, 0.422, 3.604], [3.469, 4.569, 2.134], [8.083, 5.62, 10.337], [4.649, 5.22, 10.085], [7.161, 3.789, 1.963], [0.126, 9.27, 1.108], [4.365, 8.057, 8.609], [9.894, 8.759, 4.795], [10.777, 3.708, 9.325], [7.792, 8.885, 10.01], [0.799, 6.223, 0.261], [3.632, 7.814, 0.816]]}}, "structure_relaxed_by_dft": {"cubic_cell_side_angstrom": 11.056, "positions_angstrom": {"Hf": [[8.758, 0.452, 0.872], [5.547, 4.562, 7.007], [8.515, 7.169, 2.164], [2.27, 2.286, 4.631], [1.693, 9.706, 9.438], [5.641, 2.512, 4.459], [3.822, 10.677, 3.46]], "La": [[1.346, 1.877, 0.886], [6.927, 2.5, 9.497], [4.932, 7.329, 4.423], [5.728, 10.834, 6.85], [8.771, 2.095, 5.709], [10.897, 4.634, 3.277], [5.154, 10.899, 11.035], [10.369, 7.318, 8.177], [2.286, 4.92, 6.791]], "Nb": [[2.281, 8.603, 5.992], [9.344, 0.317, 8.776], [7.025, 10.623, 3.32], [8.19, 6.055, 5.167], [3.307, 1.914, 8.956]], "O": [[10.387, 7.239, 1.422], [10.931, 2.411, 2.88], [3.529, 1.486, 10.763], [6.887, 0.745, 4.981], [0.424, 7.996, 5.957], [11.008, 9.389, 3.229], [2.706, 0.173, 8.336], [5.621, 9.643, 4.28], [0.451, 8.222, 10.11], [4.166, 9.643, 1.708], [3.681, 4.04, 0.291], [5.129, 1.092, 8.708], [10.159, 5.829, 10.077], [9.832, 1.37, 10.321], [9.163, 4.562, 5.561], [7.555, 3.077, 3.803], [5.311, 3.768, 2.83], [8.751, 3.799, 9.472], [1.96, 0.485, 3.335], [4.282, 6.067, 7.995], [7.17, 6.2, 3.489], [6.548, 2.943, 6.412], [1.497, 4.147, 4.801], [5.99, 9.331, 8.937], [9.765, 10.656, 5.282], [7.501, 2.141, 0.818], [9.656, 6.7, 3.921], [8.75, 7.56, 6.168], [2.764, 2.831, 2.744], [1.776, 7.976, 1.285], [1.48, 10.544, 0.128], [2.46, 2.362, 6.804], [0.42, 1.612, 5.281], [1.72, 10.409, 6.069], [4.188, 3.614, 8.528], [7.018, 10.329, 1.399], [7.6, 7.397, 0.414], [9.303, 9.561, 0.28], [2.952, 6.789, 5.554], [3.589, 9.196, 10.133], [8.69, 0.545, 3.023], [4.353, 3.934, 5.414], [2.267, 8.245, 7.988], [9.015, 9.481, 8.526], [8.114, 7.12, 8.963], [3.094, 8.994, 4.271], [8.139, 8.875, 3.425], [1.596, 5.388, 2.022], [10.256, 1.888, 7.743], [10.703, 0.251, 1.539], [0.334, 5.001, 7.956], [6.418, 6.047, 6.0], [1.428, 2.351, 9.24], [6.498, 4.829, 8.797], [7.901, 0.91, 7.668], [0.502, 4.023, 0.087], [5.163, 7.135, 10.375], [8.65, 5.13, 1.493], [4.083, 1.148, 4.936], [6.345, 4.586, 0.158], [2.734, 6.353, 10.5], [5.489, 0.802, 2.799], [7.678, 0.07, 10.085], [0.136, 10.636, 8.465], [4.402, 8.865, 6.678], [4.287, 6.547, 2.264]], "Zr": [[1.008, 0.966, 7.167], [10.869, 0.43, 3.612], [3.498, 4.579, 2.125], [8.052, 5.609, 10.284], [4.643, 5.209, 10.027], [7.166, 3.793, 1.945], [0.135, 9.252, 1.109], [4.356, 8.038, 8.568], [9.907, 8.732, 4.805], [10.746, 3.703, 9.336], [7.729, 8.855, 9.977], [0.817, 6.22, 0.269], [3.655, 7.831, 0.803]]}}, "run_times": ["melt and quench on the learned potential PET-MAD-S 1.6 (with VASP's single points, to correct its pressure), 6 runs (97 to 103 atoms): 4,197 to 6,895 s each on 4 vCPUs (AMD EPYC, Intel Xeon).", "r²SCAN+rVV10 relaxation in VASP, 6 runs (97 to 103 atoms): 383 to 1,221 s each on 16 vCPUs (AMD EPYC, Intel Xeon).", "r²SCAN response to a field in VASP, 4 runs (97 to 103 atoms): 2,006 to 5,385 s each on 16 vCPUs (AMD EPYC, Intel Xeon).", "r²SCAN+rVV10 force constants in VASP, 4 runs (97 to 103 atoms): 628 to 1,147 s each on 16 vCPUs (AMD EPYC, Intel Xeon).", "r²SCAN+rVV10 elastic constants in VASP, 6 runs (97 to 103 atoms): 1,454 to 3,509 s each on 16 vCPUs (AMD EPYC, Intel Xeon).", "HSE06 levels in VASP, 4 runs (97 to 103 atoms): 402 to 541 s each on 16 vCPUs (AMD EPYC, Intel Xeon).", "r²SCAN optical spectrum in VASP, 4 runs (97 to 103 atoms): 783 to 1,644 s each on 16 vCPUs (AMD EPYC, Intel Xeon).", "r²SCAN response to a field in VASP (again, by damped steps, as the Born charges had missed their sum rule) (103 atoms): 3,562 s on 16 vCPUs (Intel Xeon)."]}